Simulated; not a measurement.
{"formula": "NiWO4", "space_group": "P2/c", "property": "the optical frequencies, with the atoms that move in each", "method": {"name": "lattice dynamics at Γ, starting from the crystal as relaxed in PBE+D3", "program": "our DFT code", "run_in": "PBE+D3", "as_run": ["Our DFT code calculated the vibrations at Γ by perturbation theory in PBE+D3, for the relaxed crystal, in its magnetic order."], "in_general": "The harmonic frequencies at the zone centre of the primitive cell are calculated in the ground state's own method and magnetic order, for a metal or an insulator. They leave out the longitudinal shift, anharmonicity and the rest of the zone, so they can't show that a crystal is stable. Against 15 or more crystals' measurements, r²SCAN's and HSE06's highest frequency was typically 2 or 3% off, more if soft. Our DFT code gives the force constants, or VASP the forces on displaced atoms, from which our own scripts take them. The scripts impose the crystal's symmetry and the acoustic sum rule, and find the modes."}, "notes": ["Our DFT code calculated the vibrations at Γ by perturbation theory in PBE+D3, for the relaxed crystal, in its magnetic order."], "values": {"lowest_optical_vibration_at_Γ_in_cm⁻¹": 97, "highest_vibration_at_Γ_without_the_longitudinal_shift_in_cm⁻¹": 824}, "structure": {"cell": {"a": 4.568, "b": 5.674, "c": 4.922, "beta": 89.86}, "sites": [["Ni", "2e", 0, 0.155, 0.25], ["W", "2f", 0.5, 0.6786, 0.25], ["O", "4g", 0.2397, 0.121, 0.5937], ["O", "4g", 0.2767, 0.3911, 0.0705]], "relaxed_in": "PBE+D3", "starting_structure": "a measured one from the Crystallography Open Database"}, "notes_on_the_results": {"notes": ["Optical vibrations at Γ in cm⁻¹, each with the element that has the largest share of its kinetic energy: 97 (89% W), 143 (71% W), 168 (49% W), 178 (48% Ni), 197 (71% Ni), 213 (50% Ni), 219 (73% O), 223 (76% Ni), 229 (75% Ni), 254 (66% O), 271 (84% O), 288 (48% Ni), 308 (67% O), 308 (98% O), 319 (85% O), 326 (92% O), 335 (99% O), 358 (98% O), 375 (91% O), 409 (98% O), 434 (99% O), 443 (98% O), 478 (97% O), 486 (99% O), 527 (99% O), 529 (88% O), 636 (97% O), 646 (97% O), 667 (97% O), 696 (91% O), 732 (93% O), 807 (99% O), 824 (97% O). In a polar crystal these are the transverse frequencies.", "Each element's frequency in cm⁻¹, if one of its atoms moved in every primitive cell, all in step, with the other atoms held, as a root mean square over sites and directions: Ni 220, W 232 and O 496. The root mean square of all the frequencies at Γ, with the three acoustic ones as zero, is 425 cm⁻¹."]}, "run_times": {"this_calculation": ["Our DFT code, PBE+D3 DFPT Γ-point phonons with their ground state (24 atoms, 96 k-points, spin-polarised): 15 min on 16 vCPUs (Intel Xeon)."]}}